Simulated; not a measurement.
{"material": "amorphous SiO₂/largely crystalline HfO₂ with an oxide layer of 50% Be and 50% V", "family": "dipole layers between amorphous silica and largely crystalline hafnia", "design": {"dopant": "V", "codopant": "Be", "share": 50}, "added_cations_1e14_per_cm2": {"Be": 3.63, "V": 3.63}, "method": "Learned potentials made this structure. NEP89 quenched the two films, and PET-MAD relaxed them, and then, with every mass set to 25 u, melted the middle of the stack at 5000 K, held it at 3200 K for 4.5 ps, cooled it to 1400 K in 9 ps and then to 100 K, and relaxed it. r²SCAN at 500 eV (PAW, Γ point, dipole correction) then relaxed it for up to 12 steps, towards 0.12 eV/Å. Atoms tagged 0 stayed where the potentials put them, and those tagged 2 moved as one body. The undoped stacks' and crystalline oxides' values were calculated beforehand in the DFT code, with the same PAW files. A threshold shift is the vacuum step of a blank, which is the same stack with a layer of HfO₂, less this stack's.", "check_against_measurements": "This method missed its check: for six elements, differences between mean shifts were 0.32 V off, where 0.25 was allowed and predicting no change gives 0.44. That supports a large change's direction, and not its size. The other quantities are unchecked. No measured shift was compared for Be. No measured shift was compared for V.", "limits": "There is no silicon channel, gate metal or fixed charge, and the layer was put at the interface by hand. The potentials have no explicit long-range electrostatics. PET-MAD's energies favour large dipoles more than r²SCAN's do, so it probably exaggerates differences between layers. The slab's free faces can set its gap. The melt's height is fixed by an assumed volume for each oxide, which the added thickness mostly repeats.", "note": "This is one small glass. Its step scatters from glass to glass by 0.6 to 1.2 V, depending on the layer, so only the mean of many is a prediction. A state's shares are as the DFT code divides it among the atoms, and another division would give other shares.", "zero_of_the_shifts": "The blank only adds HfO₂ to HfO₂, which should shift nothing, yet its vacuum step lies 0.26 ± 0.05 V from that of the stack with no layer, for an unknown cause. So the zero of these shifts is unsure by about that much, and those from the blank were mostly more negative than the measured ones.", "threshold_shift_of_all_cells_V": {"mean": 0.004, "standard_error": 0.084, "cells": 123, "mean_from_the_stack_with_no_layer": 0.261}, "r2SCAN": {"vacuum_step_hafnia_less_silica_eV": -2.727, "slab_gap_eV": 1.17, "highest_filled_state_shares": {"O": 0.93, "Si": 0.04, "Hf": 0.0, "Be": 0.03, "V": 0.0}, "lowest_empty_state_shares": {"O": 0.28, "Si": 0.0, "Hf": 0.02, "Be": 0.01, "V": 0.7}, "threshold_shift_V": 1.556, "largest_force_left_eV_per_angstrom": 0.094, "dopants": {"Be": {"effective_coordination_number": 2.79, "oxygen_bond_angstrom": 1.523, "share_of_its_oxygens_on_Si": 0.55, "share_of_its_oxygens_on_Hf": 0.27}, "V": {"effective_coordination_number": 3.78, "oxygen_bond_angstrom": 1.716, "share_of_its_oxygens_on_Si": 0.07, "share_of_its_oxygens_on_Hf": 0.73}}, "Si_O_Si_bridges": 43, "oxygens_on_one_Si": 10, "O_O_bonds": 0}, "structure_from_the_learned_potentials": {"cell_angstrom": [10.5, 10.5, 29.0], "elements": "O O O O O Si Si O O O O O O O Si O O Si O O O Si Si Si Si O O Si O O O Si O Si O O O O O O O Si O O O Si O Si O O Si Si O O Si O Si O O Si Si O O O Si O Si O O Si O Si Hf Hf Hf Hf Hf O O O O Hf O O Hf O Hf Hf Hf O O O O Hf O Hf O O O O O O O O O O O O O O O Hf Hf O Hf O Hf O O O Hf O Hf O O O O Hf O Hf O Hf Hf Hf O O O O O O O O O Hf Be O O O Be O O O O O O O V O V Be V O O V Be O", "tags": "1110111100111110000111101000101100000110110110000100000100101100011000012121212121222121221112221112222122112112122122121111221111112122122122111111111111111111111111", "positions_angstrom": [[3.242, 9.067, 13.034], [2.108, 8.077, 10.793], [2.288, 4.518, 10.16], [6.349, 4.383, 5.92], [7.042, 8.895, 9.54], [2.959, 7.708, 12.115], [2.754, 3.176, 10.96], [4.142, 6.864, 11.445], [3.03, 7.819, 6.272], [0.044, 4.913, 8.65], [10.411, 0.213, 10.222], [7.956, 3.744, 12.221], [6.626, 10.4, 11.62], [5.764, 4.931, 11.577], [2.359, 10.299, 13.714], [4.617, 9.996, 6.441], [5.6, 1.878, 5.926], [1.66, 4.864, 8.707], [2.139, 3.711, 7.675], [2.125, 6.678, 13.044], [6.403, 7.661, 11.811], [6.473, 3.455, 11.641], [2.45, 9.057, 9.543], [7.954, 4.515, 6.184], [5.649, 6.446, 11.034], [3.749, 8.804, 8.621], [10.024, 2.492, 7.606], [2.183, 3.877, 6.054], [6.509, 2.866, 10.108], [4.959, 3.397, 8.0], [1.152, 0.046, 12.618], [9.18, 4.422, 11.402], [3.728, 3.622, 5.624], [8.817, 10.15, 6.32], [9.662, 0.844, 5.589], [1.021, 2.878, 5.458], [1.15, 9.013, 8.619], [5.782, 2.357, 12.572], [6.136, 6.519, 9.469], [2.187, 6.271, 8.112], [10.45, 4.436, 12.434], [3.164, 2.901, 13.994], [5.723, 0.973, 8.399], [9.674, 8.168, 9.693], [2.546, 0.001, 10.291], [6.803, 7.678, 8.471], [1.872, 5.429, 5.645], [10.202, 9.527, 9.103], [5.679, 7.827, 7.302], [3.071, 1.276, 13.86], [5.149, 3.364, 6.372], [10.038, 2.383, 5.978], [9.385, 9.998, 7.822], [8.171, 4.303, 7.8], [5.798, 0.552, 6.817], [3.966, 2.43, 10.173], [9.48, 3.697, 8.548], [8.848, 3.365, 5.438], [1.471, 2.194, 11.06], [4.233, 8.568, 7.107], [7.137, 8.981, 11.178], [9.297, 3.387, 10.117], [7.244, 10.468, 6.437], [8.555, 5.945, 5.668], [9.135, 7.288, 6.387], [3.08, 3.589, 12.515], [5.285, 2.359, 9.196], [8.223, 7.359, 7.746], [0.26, 7.228, 6.565], [1.817, 6.752, 6.6], [8.934, 8.699, 5.586], [1.238, 0.604, 11.064], [0.899, 1.342, 23.126], [1.906, 6.517, 17.371], [3.494, 3.092, 22.041], [10.231, 8.352, 19.274], [8.742, 6.592, 22.017], [3.779, 0.695, 17.667], [2.377, 4.84, 21.745], [0.643, 6.168, 15.77], [7.622, 4.842, 21.733], [2.17, 10.151, 17.256], [4.864, 3.096, 23.514], [7.307, 10.086, 23.551], [6.159, 1.34, 23.137], [0.891, 6.541, 19.211], [3.495, 6.593, 22.038], [8.002, 3.019, 17.75], [8.74, 10.091, 22.017], [2.051, 3.089, 23.562], [4.12, 3.159, 19.78], [9.883, 7.109, 13.819], [3.369, 6.754, 15.895], [6.159, 4.841, 23.134], [10.109, 3.091, 23.492], [0.903, 4.839, 23.128], [0.905, 10.151, 18.932], [6.942, 10.205, 16.523], [9.752, 3.223, 16.229], [4.904, 1.348, 21.555], [4.904, 8.342, 21.554], [7.308, 6.592, 23.548], [2.05, 6.592, 23.554], [5.989, 9.808, 19.303], [7.623, 8.341, 21.73], [10.151, 1.345, 21.536], [9.021, 10.083, 19.929], [9.001, 3.025, 19.861], [10.152, 8.346, 21.538], [6.721, 3.291, 16.391], [0.56, 8.206, 17.246], [6.16, 8.339, 23.132], [7.647, 6.457, 18.221], [7.307, 3.093, 23.55], [0.903, 8.343, 23.125], [6.229, 4.976, 18.927], [3.492, 10.095, 22.037], [4.863, 10.095, 23.509], [1.934, 9.897, 15.249], [2.048, 10.092, 23.558], [9.647, 7.618, 15.825], [8.832, 6.781, 19.861], [4.781, 1.194, 19.308], [5.686, 5.523, 15.728], [10.11, 6.593, 23.492], [4.863, 6.593, 23.514], [8.889, 4.834, 18.151], [4.508, 8.417, 19.37], [8.18, 6.523, 16.324], [0.78, 5.56, 13.772], [3.69, 5.19, 18.015], [10.474, 4.623, 19.457], [8.74, 3.092, 22.018], [10.433, 1.401, 19.479], [2.376, 1.344, 21.742], [10.151, 4.84, 21.54], [8.629, 8.585, 11.841], [2.378, 8.345, 21.744], [4.902, 4.846, 21.555], [3.591, 10.11, 19.995], [10.107, 10.097, 23.491], [7.623, 1.341, 21.739], [3.036, 8.356, 17.959], [7.677, 10.358, 18.403], [8.934, 8.198, 13.252], [1.706, 3.582, 14.741], [8.605, 8.463, 17.945], [1.276, 1.698, 17.021], [5.566, 3.87, 15.611], [1.059, 2.982, 19.67], [6.154, 0.192, 14.08], [8.903, 5.944, 11.014], [4.315, 3.382, 14.949], [5.572, 8.218, 15.116], [8.405, 8.919, 14.59], [5.714, 7.405, 17.828], [4.585, 4.864, 19.39], [1.186, 4.469, 17.584], [0.89, 3.21, 16.372], [6.137, 0.901, 12.623], [5.01, 6.933, 16.18], [6.647, 1.703, 18.702], [3.978, 6.534, 19.991], [6.758, 9.517, 15.019], [9.2, 7.394, 10.824], [9.096, 1.264, 17.887]]}, "structure_after_r2SCAN": {"cell_angstrom": [10.5, 10.5, 29.0], "elements": "O O O O O Si Si O O O O O O O Si O O Si O O O Si Si Si Si O O Si O O O Si O Si O O O O O O O Si O O O Si O Si O O Si Si O O Si O Si O O Si Si O O O Si O Si O O Si O Si Hf Hf Hf Hf Hf O O O O Hf O O Hf O Hf Hf Hf O O O O Hf O Hf O O O O O O O O O O O O O O O Hf Hf O Hf O Hf O O O Hf O Hf O O O O Hf O Hf O Hf Hf Hf O O O O O O O O O Hf Be O O O Be O O O O O O O V O V Be V O O V Be O", "tags": "1110111100111110000111101000101100000110110110000100000100101100011000012121212121222121221112221112222122112112122122121111221111112122122122111111111111111111111111", "positions_angstrom": [[3.268, 8.891, 12.908], [2.08, 7.94, 10.719], [2.267, 4.466, 10.165], [6.349, 4.383, 5.92], [7.023, 8.895, 9.532], [2.996, 7.549, 11.982], [2.734, 3.101, 10.92], [4.194, 6.8, 11.256], [3.03, 7.819, 6.272], [0.044, 4.913, 8.65], [10.382, 0.192, 10.231], [7.994, 3.683, 12.228], [6.772, 10.405, 11.596], [5.838, 4.919, 11.636], [2.368, 10.083, 13.586], [4.617, 9.996, 6.441], [5.6, 1.878, 5.926], [1.66, 4.864, 8.707], [2.139, 3.711, 7.675], [2.271, 6.465, 12.927], [6.415, 7.664, 11.809], [6.501, 3.418, 11.669], [2.443, 8.997, 9.534], [7.954, 4.515, 6.184], [5.731, 6.408, 11.01], [3.749, 8.804, 8.621], [10.024, 2.492, 7.606], [2.183, 3.877, 6.054], [6.477, 2.85, 10.137], [4.959, 3.397, 8.0], [1.104, -0.103, 12.592], [9.196, 4.344, 11.37], [3.728, 3.622, 5.624], [8.817, 10.15, 6.32], [9.662, 0.844, 5.589], [1.021, 2.878, 5.458], [1.15, 9.013, 8.619], [5.846, 2.309, 12.633], [6.242, 6.47, 9.465], [2.187, 6.271, 8.112], [10.502, 4.282, 12.344], [3.168, 2.636, 13.898], [5.723, 0.973, 8.399], [9.684, 8.14, 9.641], [2.538, -0.094, 10.344], [6.803, 7.678, 8.471], [1.872, 5.429, 5.645], [10.202, 9.527, 9.103], [5.679, 7.827, 7.302], [3.142, 1.022, 13.696], [5.149, 3.364, 6.372], [10.038, 2.383, 5.978], [9.385, 9.998, 7.822], [8.171, 4.303, 7.8], [5.798, 0.552, 6.817], [3.947, 2.364, 10.145], [9.48, 3.697, 8.548], [8.848, 3.365, 5.438], [1.464, 2.112, 11.074], [4.233, 8.568, 7.107], [7.197, 8.957, 11.154], [9.289, 3.319, 10.094], [7.244, 10.468, 6.437], [8.555, 5.945, 5.668], [9.135, 7.288, 6.387], [3.097, 3.466, 12.492], [5.278, 2.349, 9.183], [8.223, 7.359, 7.746], [0.26, 7.228, 6.565], [1.817, 6.752, 6.6], [8.934, 8.699, 5.586], [1.218, 0.527, 11.069], [0.888, 0.844, 22.851], [1.951, 6.08, 17.165], [3.482, 2.594, 21.766], [10.243, 7.9, 19.034], [8.731, 6.094, 21.743], [3.804, 0.236, 17.425], [2.366, 4.343, 21.471], [0.656, 5.796, 15.616], [7.611, 4.345, 21.458], [2.167, 9.714, 17.096], [4.853, 2.598, 23.24], [7.295, 9.588, 23.276], [6.147, 0.842, 22.862], [0.889, 6.087, 18.966], [3.483, 6.096, 21.763], [8.01, 2.509, 17.455], [8.729, 9.594, 21.742], [2.039, 2.592, 23.287], [4.117, 2.663, 19.519], [10.059, 6.953, 13.653], [3.416, 6.268, 15.666], [6.148, 4.344, 22.86], [10.097, 2.594, 23.218], [0.892, 4.341, 22.853], [0.925, 9.669, 18.808], [6.771, 9.645, 16.364], [9.746, 2.716, 16.014], [4.892, 0.85, 21.281], [4.893, 7.844, 21.279], [7.296, 6.094, 23.274], [2.038, 6.094, 23.28], [6.007, 9.328, 19.103], [7.612, 7.843, 21.455], [10.14, 0.847, 21.261], [9.005, 9.597, 19.673], [8.976, 2.526, 19.575], [10.14, 7.848, 21.263], [6.765, 2.836, 16.088], [0.62, 7.84, 17.048], [6.149, 7.841, 22.858], [7.655, 5.975, 17.906], [7.296, 2.595, 23.276], [0.892, 7.845, 22.851], [6.19, 4.521, 18.64], [3.481, 9.597, 21.762], [4.852, 9.597, 23.234], [1.942, 9.632, 15.1], [2.037, 9.595, 23.284], [9.672, 7.287, 15.656], [8.824, 6.27, 19.578], [4.803, 0.711, 19.051], [5.793, 5.12, 15.437], [10.098, 6.095, 23.217], [4.852, 6.096, 23.239], [8.843, 4.335, 17.88], [4.533, 7.937, 19.103], [8.265, 6.074, 16.052], [0.914, 5.354, 13.627], [3.635, 4.684, 17.775], [10.424, 4.182, 19.191], [8.729, 2.595, 21.743], [10.443, 0.945, 19.18], [2.364, 0.846, 21.468], [10.14, 4.342, 21.265], [8.678, 8.493, 11.784], [2.367, 7.848, 21.47], [4.89, 4.349, 21.28], [3.592, 9.608, 19.722], [10.096, 9.6, 23.216], [7.611, 0.843, 21.465], [3.071, 7.891, 17.706], [7.667, 9.867, 18.155], [9.061, 8.031, 13.142], [1.679, 3.173, 14.625], [8.64, 7.992, 17.674], [1.209, 1.238, 17.007], [5.625, 3.478, 15.351], [1.015, 2.559, 19.466], [6.155, -0.048, 13.984], [8.949, 5.876, 11.01], [4.249, 3.088, 14.94], [5.572, 7.802, 14.765], [8.415, 8.62, 14.484], [5.726, 6.947, 17.517], [4.565, 4.374, 19.123], [1.127, 4.017, 17.349], [0.875, 2.724, 16.202], [6.223, 0.845, 12.614], [5.062, 6.514, 15.859], [6.647, 1.212, 18.422], [3.972, 6.052, 19.719], [6.714, 9.148, 14.783], [9.243, 7.318, 10.742], [9.082, 0.734, 17.601]]}, "run_times": ["melt and quench of 2 cells with the learned potential PET-MAD, 64 runs (166 atoms): 1,975 to 5,824 s each on 4 vCPUs (AMD EPYC, Intel Xeon).", "r²SCAN relaxation, 127 runs (166 atoms): 112 to 1,187 s each on 16 vCPUs (AMD EPYC, Intel Xeon).", "HSE06 single point, 4 runs (166 atoms): 580 to 856 s each on 16 vCPUs (AMD EPYC, Intel Xeon)."]}